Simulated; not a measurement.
{"formula": "Y4Sb2PS", "space_group": "P2/m", "property": "Mössbauer parameters", "of": {"nucleus": "121Sb"}, "method": {"name": "r²SCAN+rVV10", "program": "dft", "known_error": "In our tests its isomer shifts missed 16 measured ones by 0.5 mm/s on average, and its quadrupole couplings missed 83 measured ones of various elements, three of them Sb's, by 10% in the median."}, "notes": ["The parameters are for atoms at rest. Velocities are for the γ ray of 37.13 keV. The coupling is eQVzz, for the ground level's tabulated quadrupole moment Q of −543 mb (Stone, IAEA, INDC(NDS)-0833, 2021). A site's number counts its element's sites in the structure's order.", "The isomer shift is against InSb, from the density at the nucleus by a straight line that is fitted to the measured shifts of 16 sites. In our tests that line put InSb itself at +0.47 mm/s, and not at zero. How well it ranks similar crystals hasn't been tested.", "Spin–orbit coupling is left out, which can move the gradients at and beside Sb. In our tests it moved some heavy elements' by next to nothing, and Bi's in Bi₂Se₃ by over half."], "structure": {"cell": {"a": 7.187, "b": 4.148, "c": 7.249, "beta": 109.2}, "sites": [["Y", "2m", 0.2391, 0, 0.728], ["Y", "2n", 0.2527, 0.5, 0.2698], ["Sb", "1a", 0, 0, 0], ["Sb", "1e", 0.5, 0.5, 0], ["P", "1f", 0, 0.5, 0.5], ["S", "1g", 0.5, 0, 0.5]], "relaxed_in": "r²SCAN+rVV10", "starting_structure": "a calculated one from the Alexandria database"}, "values": {"sites": {"Sb1": {"isomer_shift_mm_per_s": 1.57, "quadrupole_coupling_mm_per_s": -0.91, "Vzz_1e21_V_per_m2": 2.07, "asymmetry": 0.32, "Vzz_axis": "at 44° to its shortest bond (to Y)"}, "Sb2": {"isomer_shift_mm_per_s": 1.54, "quadrupole_coupling_mm_per_s": -1.22, "Vzz_1e21_V_per_m2": 2.78, "asymmetry": 0.1, "Vzz_axis": "at 38° to its shortest bond (to Y)"}}, "mean_isomer_shift_mm_per_s": 1.55}, "ground_state": {"method": "r²SCAN+rVV10", "program": "dft", "energy_above_hull_meV_per_atom": 56, "magnetic_order": "none"}, "notes_on_the_results": {"notes": ["By Löwdin's projections, Sb1's valence shell holds 1.49 s and 3.96 p electrons, of which the p orbital along the axis of Vzz holds 1.32 electrons, and the two across it 1.32 each on average; Sb2's valence shell holds 1.50 s and 3.99 p electrons, of which the p orbital along the axis of Vzz holds 1.34 electrons, and the two across it 1.33 each on average. These counts move charge from anions to cations, so they compare only between sites with like neighbours, and to about 0.03 electron. In our tests an imbalance of under 0.2 electron followed the gradient poorly. In a few test crystals an s electron was worth about −19 mm/s of shift, and a p electron +1."]}, "run_times": {"this_property": ["r²SCAN+rVV10 single point with electric field gradients, 2 runs (8 atoms): 17 s (972 k-points) and 29 s (1,920 k-points) on 16 vCPUs (AMD EPYC).", "r²SCAN+rVV10 single point (8 atoms, 420 k-points): 13 s on 16 vCPUs (AMD EPYC).", "Together these used 16 vCPU-minutes."]}}